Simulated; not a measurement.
{"film": "amorphous Ga₂O₃", "defect": "two H in an oxygen vacancy", "method": "Plane-wave PAW DFT in VASP 6.6.1, with the potentials In_d, Ga_d_GW, Zn, O and H, at 450 eV, in a periodic amorphous cell of about 72 metal atoms, made self-consistent at the one k-point (¼, ¼, ¼). Each run begins with a rough one in PBEsol, which in a charged cell gives a BRMIX warning, as it starts from neutral atoms. Every run is a single point at a structure that r²SCAN relaxed in our DFT code, in a cell that a learned potential had quenched. A defect's structure is a minimum from a search about one site. It needn't be the lowest there, nor its charge the stable one. The cell has one defect for about 100 O, and a uniform background cancels any charge. Its O are matched to the perfect film's by the least movement, which also names any vacant site, and a distance from the defect is from the nearest of that site and its H. r²SCAN and LAK are meta-GGAs, and HSE06 is a screened hybrid. A quadrupole coupling, as NMR sees it, is C_Q = eQV_zz/h, where V_zz is the largest principal value in size of the electric field gradient at the nucleus, with the atoms at rest and no spin. η is that tensor's asymmetry, from 0 to 1, and near 1 the sign of C_Q means little. Q is 2.85783 for ²H, −25.58 for ¹⁷O, 772 for ¹¹⁵In, 107 for ⁷¹Ga and 122 for ⁶⁷Zn, in mb (Pyykkö, Mol. Phys. 116, 1328, 2018), the last good to 8%. The cores are frozen, so their polarisation is left out. The atoms described are any H, any hydroxyl's O, the nearest metal to any H on metal and, where electrons are trapped, the nearby metal or pair of metals whose spheres gain most s electrons in r²SCAN. Beside an H, those must also match the metals that hold the electrons in our DFT code. If that leaves no O or no metal, the most changed one is added, which is that within 4 Å whose 1s level the defect moves most, up or down. In, Ga and Zn count as bonded to O within 2.65, 2.35 and 2.5 Å, and to H within 2.45, 2.2 and 2.25, and H to O within 1.3.", "film's_making": "The film is modelled by 8 cubic, periodic and stoichiometric cells of 180 atoms, with no surface and no hydrogen of their own. A learned potential cooled each from a melt, at 10 K/ps from 1,900 to 700 K, at no pressure. r²SCAN relaxed the cells to zero pressure, though a cube keeps a shear stress of about 1 GPa, and aged them: it put a vacancy (neutral, and +2) or a proton at each O, or a hydride beside each metal atom, relaxed, undid that and relaxed again, and kept any form that was over 0.04 eV lower with no O–O or metal–metal bond. A wider search can still find lower ones. A sputtered or ALD film isn't made so, and its structure may differ.", "known_errors": "Against PySCF's r²SCAN with all electrons in 11 small molecules, the gradients at In, Ga and Zn were on average 10 to 12% too small with the usual potentials, and 2 to 4% with semicore ones, which free the next s and p shells. With either they were about 4% too small at O, and 3% too large at H. In four cells of amorphous InGaZnO₄, semicore potentials raised In's by 10%, Ga's by 9% and Zn's by 4%. No value here is corrected for that. In five defects' cells with the usual potentials, a cutoff of 600 eV or four k-points moved an element's in r²SCAN by under 1% on average. No larger cell was tried, and no second code has repeated a film.", "lab_check": "Against seven measured couplings of Zn, Ga and O in crystalline oxides and hydroxides, r²SCAN's median miss was 20%, which misses our bar of 15%, LAK's 20% and HSE06's 18%. r²SCAN's were 20 to 26% too small at three Ga, 43% at the one Zn, and up to 17% too large at three O. With semicore potentials, which we tried afterwards, its median miss was 18%. We found none at In or H, or in a film.", "series": "Quadrupole couplings: pairs of H in oxygen vacancies in amorphous Ga₂O₃", "cell": {"name": "cell 7, site 179", "atoms_with_no_defect": "Ga72 O108", "side_Å": 12.8, "film's_density_g/cm³": 5.26}, "charge": "+2", "hydrogen_is": "one H on metal and a hydroxyl", "metals_about_the_vacant_site_in_the_perfect_film": "Ga3", "atoms_within_4_Å_of_the_defect_or_described_below,_by_their_numbers_in_this_cell,_xyz_in_Å": "the vacant site: 0.23 -0.18 0.06; H 179: 0.00 0.00 0.00; H 180: 2.06 0.31 1.47; O 90: 2.42 0.28 0.50; O 99: 1.37 -0.10 2.66; Ga 0: -0.72 -1.47 -0.67; Ga 48: 1.02 1.39 -0.41; Ga 59: 2.76 -1.58 0.58; Ga 65: -0.25 -0.68 2.25; O 114: -0.72 -0.57 -2.35; O 152: -1.12 -2.00 1.35; O 176: 3.56 2.68 1.99; Ga 36: 1.58 0.93 4.23; O 167: -0.48 2.51 -1.32; O 130: 1.08 2.91 0.69; O 123: -2.55 -1.31 -0.62; O 95: 1.37 -2.56 1.38; O 110: 1.88 1.08 -2.04; O 137: -2.70 1.38 -0.07; O 133: -0.09 -3.18 -0.75; Ga 71: 4.69 1.19 2.94; O 169: -1.47 0.57 2.72; O 156: 3.41 1.00 4.23; O 115: 5.19 0.76 1.13; O 101: 3.79 -2.35 1.89; O 96: 0.79 2.47 3.53; Ga 54: 0.65 0.33 -3.17; Ga 47: 1.90 3.45 2.33; Ga 27: 4.44 2.29 0.36; Ga 69: -3.33 0.17 -1.45; O 117: 3.31 -2.17 -1.07; Ga 38: -3.07 1.29 1.77; Ga 24: -0.15 -3.79 1.26; Ga 46: -3.12 -2.07 0.99; Ga 5: -2.43 2.93 -1.14; O 157: 0.74 -0.67 5.09", "nuclei": [{"nucleus": "²H of atom 179", "is": "an H on metal", "neighbours_(and_how_many_O_each_metal_has)": "Ga at 1.77 Å (4 O), Ga at 1.77 Å (4 O); nearest O at 2.48 and 2.53 Å", "C_Q_MHz": {"r²SCAN": 0.063, "LAK": 0.066, "HSE06": 0.067}, "η": {"r²SCAN": 0.38, "LAK": 0.39, "HSE06": 0.38}}, {"nucleus": "²H of atom 180", "is": "a hydroxyl's H", "neighbours_(and_how_many_O_each_metal_has)": "nearest O at 1.035 and 1.44 Å; its O has Ga at 1.89 Å (4 O), Ga at 2.00 Å (4 O)", "C_Q_MHz": {"r²SCAN": 0.127, "LAK": 0.122, "HSE06": 0.126}, "η": {"r²SCAN": 0.16, "LAK": 0.17, "HSE06": 0.17}}, {"nucleus": "¹⁷O of atom 90", "is": "a hydroxyl's O", "neighbours_(and_how_many_O_each_metal_has)": "Ga at 1.89 Å (4 O), Ga at 2.00 Å (4 O); H at 1.035 Å", "from_the_defect_Å": 1.03, "in_the_perfect_film": "Ga at 1.84 Å (4 O), Ga at 1.90 Å (5 O), Ga at 2.01 Å (5 O)", "moved_from_there_Å": 0.55, "in_the_perfect_film_in_r²SCAN": {"C_Q_MHz": 6.67, "η": 0.7}, "C_Q_MHz": {"r²SCAN": 5.34, "LAK": 5.31, "HSE06": 5.42}, "η": {"r²SCAN": 0.42, "LAK": 0.31, "HSE06": 0.43}}, {"nucleus": "⁷¹Ga of atom 48", "is": "the nearest metal to an H on metal", "neighbours": "O at 1.87, 1.88, 2.00 and 2.08 Å; H at 1.77 Å; nearest metal Ga at 2.87 Å", "from_the_defect_Å": 1.77, "in_the_perfect_film": "O at 1.84, 1.86, 1.87 and 1.89 Å; nearest metal Ga at 2.99 Å", "moved_from_there_Å": 0.36, "in_the_perfect_film_in_r²SCAN": {"C_Q_MHz": -5.3, "η": 0.54}, "C_Q_MHz": {"r²SCAN": -14.8, "LAK": -14.9, "HSE06": -15.8}, "η": {"r²SCAN": 0.74, "LAK": 0.73, "HSE06": 0.76}}], "other_atoms_within_4_Å": {"columns": "the atom (and its neighbours), its distance from the defect in Å, C_Q in MHz in the perfect film in r²SCAN, the same here in r²SCAN, LAK and HSE06, and η here in r²SCAN", "rows": ["O 99 (Ga2, was Ga3) 1.44 5.68 -5.31 -5.10 -5.46 0.82", "Ga 0 (4 O and 1 H, was 4 O) 1.76 20.1 -18.3 -18.4 -19.2 0.67", "Ga 59 (4 O, was 5 O) 2.20 -20.1 14.5 14.4 15.0 0.76", "Ga 65 (3 O, was 4 O) 2.30 20.3 58.0 58.4 60.1 0.47", "O 114 (Ga3) 2.53 4.39 4.95 4.64 5.14 0.13", "O 152 (Ga4, was Ga3) 2.60 4.45 -3.74 -3.61 -3.84 0.39", "O 176 (Ga3, was Ga4) 2.85 -4.18 -4.34 -4.14 -4.51 0.95", "Ga 36 (5 O, was 4 O) 2.87 15.6 10.1 10.1 10.4 0.43", "O 167 (Ga4, was Ga3) 2.88 3.20 -3.31 -3.16 -3.40 0.53", "O 130 (Ga3) 2.88 6.27 6.19 5.81 6.41 0.46", "O 123 (Ga3) 2.93 5.71 5.43 5.11 5.63 0.14", "O 95 (Ga3) 2.95 5.06 -4.15 -4.00 -4.23 0.78", "O 110 (Ga3) 2.96 6.27 6.46 6.07 6.67 0.44", "O 137 (Ga3) 3.03 5.73 5.51 5.22 5.64 0.38", "O 133 (Ga3) 3.12 5.85 5.78 5.44 5.94 0.75", "Ga 71 (5 O) 3.13 -20.7 -17.9 -18.0 -18.5 0.42", "O 169 (Ga3) 3.14 5.02 4.50 4.17 4.70 0.57", "O 156 (Ga3) 3.15 6.16 5.88 5.49 6.08 0.51", "O 115 (Ga3) 3.17 6.02 5.61 5.34 5.72 0.33", "O 101 (Ga3) 3.20 4.74 4.36 4.04 4.53 0.85", "O 96 (Ga3) 3.24 7.38 7.30 6.90 7.46 0.59", "Ga 54 (4 O) 3.25 13.5 -13.4 -13.2 -13.7 0.62", "Ga 47 (4 O) 3.26 13.9 14.6 14.6 15.0 0.55", "Ga 27 (4 O, was 5 O) 3.28 -17.0 -21.1 -21.3 -22.1 0.15", "Ga 69 (5 O) 3.63 19.6 18.9 19.1 19.5 0.59", "O 117 (Ga3) 3.77 5.06 4.66 4.36 4.84 0.63", "Ga 38 (5 O) 3.77 -11.3 -10.8 -10.6 -11.1 0.41", "Ga 24 (6 O) 3.82 18.4 -12.7 -12.9 -13.1 0.96", "Ga 46 (5 O) 3.88 -27.1 -31.0 -31.2 -32.0 0.21", "Ga 5 (5 O) 3.97 18.9 19.4 19.6 20.0 0.20", "O 157 (Ga3) 3.97 6.92 6.11 5.76 6.29 0.44"]}, "run_times": ["r²SCAN ground state, with core levels and field gradients, in VASP, 2 runs (180 to 181 atoms): 574 to 1,113 s each on 16 vCPUs (AMD EPYC).", "LAK ground state, with core levels and field gradients, in VASP (181 atoms): 674 s on 16 vCPUs (AMD EPYC).", "HSE06 ground state, with core levels and field gradients, in VASP (181 atoms): 3,802 s on 16 vCPUs (Intel Xeon)."]}